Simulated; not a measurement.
{"formula": "Sr2Bi2O2S3", "space_group": "C2/m", "property": "lattice thermal conductivity", "of": {"temperature_K": 600}, "method": {"name": "the phonons' Boltzmann equation with three-phonon, four-phonon and isotope scattering, and wave-like tunnelling between branches, on forces from r²SCAN", "program": "The DFT code, phono3py 4.13 and FourPhonon 1.3, with our own scripts for the force constants", "known_error": "In our tests near 300 K, some in PBEsol, crystals that were too anharmonic for this method or had imaginary modes came out at 0.3 to 4 times the measured value."}, "notes": ["The crystal is taken as perfectly ordered, and any mixing of its elements on one kind of site, as in a solid solution, would usually lower the conductivity, and greatly if their masses differ widely.", "An element's sites are numbered in the order in which the structure lists them.", "Wavevectors q are in the reciprocal axes of the conventional cell.", "The vibrations are calculated without spin–orbit coupling, which can shift them with such heavy atoms.", "The remaining notes are on the crystal's structure and ground state.", "Without spin–orbit coupling, the gap in r²SCAN of a compound of Pb, Bi or Po can be far wider than the real one, as it is in PbTe and Bi₂Te₃.", "With spin–orbit coupling a gap in r²SCAN is usually too narrow, so it needn't be nearer the real one than the gap without."], "caution": "Some of these results are doubtful; see the notes after them.", "values": {"conductivity_W_per_m_K": null}, "structure": {"cell": {"a": 13.143, "b": 3.981, "c": 9.514, "beta": 124.19}, "sites": [["Sr", "4i", 0.0981, 0, 0.3913], ["Bi", "4i", 0.3079, 0, 0.8642], ["O", "4i", 0.313, 0, 0.6509], ["S", "2a", 0, 0, 0], ["S", "4i", 0.3705, 0, 0.2865]], "relaxed_in": "r²SCAN", "starting_structure": "a calculated one, made by putting other elements into a structure from the Materials Project or the Crystallography Open Database and relaxing it with the learned potential PET-OMat"}, "ground_state": {"method": "r²SCAN", "program": "dft", "energy_above_hull_meV_per_atom": 0, "magnetic_order": "none"}, "notes_on_the_results": {"notes": ["The conductivity isn't settled, since at 600 K the calculated widths of its phonons are on average 9.0% of their frequencies, and we trust this perturbation theory only up to 8%. The fitted force constants give no imaginary phonon.", "The solution itself came to 0.99 W/(m K), as a mean over directions. That and the figures below may be far off, and count as no values. In our tests, crystals that were too anharmonic mostly came out at 0.4 to 0.9 times their measured conductivities, but CuI at 4 times. The force constants were fitted to the forces in 158 randomly displaced supercells, with Born charges found by perturbation theory with r²SCAN.", "By direction, the solution came to 0.73 W/(m K) along a, 1.57 along b and 0.54 along c, and its principal values are 0.54, 0.87 and 1.57. The lowest lies 6° from c.", "The heat capacity is 1.76 MJ/(m³ K). In displacements as large as classical thermal motion's, the cubic forces are 26% of the harmonic ones. The strongest bonds set that figure, which says little of a loosely held atom. Over all the modes, most of which carry little heat, the phonons' widths are on average 9.0% of their frequencies. Four-phonon collisions make 22% of the scattering of those that carry the heat.", "Half of the heat is carried by phonons below 48 cm⁻¹, and nine tenths below 233, in a spectrum that reaches 596 and whose widest gap runs from 370 to 532. Half is carried by free paths of over 3.0 nm, in modes that hold 2.3% of the heat capacity. Half is carried by phonons that are faster than 1.8 km/s, and half by those that live longer than 2.0 ps. These medians follow whichever modes still carry the heat, so more scattering can raise them. Those figures are of the mean over directions. In the worst one, half of the heat is carried by modes that hold 0.38% of the heat capacity, and the carriers' velocities have a median component that way of 1.3 km/s, and their lifetimes a median of 4.3 ps. In the best, those are 3.8%, 1.5 km/s and 1.3 ps.", "By frequency, in steps of 50 cm⁻¹ from zero, the shares of the heat are 52, 19, 11, 5, 3, 0, 3 and 2%, with 4% above 400. By branch, counted from the lowest at each wavevector, the first 6 carry 18, 20, 19, 5, 3 and 2%, and the other 21 together 33%.", "These are the 8 modes with the largest shares of the heat on this mesh of 1,050 wavevectors, each with its number of equivalent wavevectors, its frequency, speed and lifetime, and their joint share: branch 3 at q = (1/5, 0, −1/7), ×2, 19 cm⁻¹, 3.3 km/s, 22 ps, 2.4%; branch 2 at q = (1/5, 0, 0), ×2, 13 cm⁻¹, 2.1 km/s, 46 ps, 2.2%; branch 3 at q = (0, 0, 1/7), ×2, 23 cm⁻¹, 3.8 km/s, 12 ps, 1.8%; branch 3 at q = (0, 1/15, 0), ×2, 23 cm⁻¹, 4.1 km/s, 9.0 ps, 1.7%; branch 2 at q = (1/5, 1/15, 0), ×4, 18 cm⁻¹, 2.2 km/s, 18 ps, 1.6%; branch 1 at q = (1/5, 1/15, 0), ×4, 15 cm⁻¹, 1.9 km/s, 21 ps, 1.4%; branch 3 at q = (0, 1/15, 1/7), ×4, 30 cm⁻¹, 3.6 km/s, 5.7 ps, 1.4%; branch 3 at q = (1/5, 0, 0), ×2, 25 cm⁻¹, 4.1 km/s, 7.5 ps, 1.3%. The modes nearest Γ also stand for the longer waves that the mesh misses, so their shares, and those of the lowest frequencies, depend on the mesh. The four-phonon rates are sampled at random, so the lifetime and share of a mode that is scattered mostly that way can be far off.", "It would be 23% higher without four-phonon scattering, the same with one isotope of each element, and 1% lower by relaxation times, which treat every collision as resisting the flow. Tunnelling between modes gives 34% of it, or 0.34 W/(m K), which is left out of the shares of the heat above. Our own correction for the longest sound waves, which phono3py's mesh samples poorly, gives 7% of the conductivity. In grains of 100 nm, whose walls scatter every phonon, it is 0.92 W/(m K), or 93% as much. That includes 0.34 W/(m K) of tunnelling, which was calculated again with the walls' scattering added to the modes' widths. Of the heat in those grains, tunnelling aside, half is carried below 55 cm⁻¹ and nine tenths below 268, and the lowest three branches carry 52%. With tunnelling, the conductivity within such a grain is 0.65 W/(m K) along a, 1.49 along b and 0.48 along c. Tunnelling isn't calculated again for the mean values without four-phonon scattering and with one isotope of each element, but is held at 0.34 W/(m K).", "By the fitted force constants, the lowest optical mode at Γ is 51 cm⁻¹, moving the atoms mostly along b, with 89% of its kinetic energy on Bi; and the lowest mode of the waves that double the cell, at the zone-boundary point q = (1, 0, 0), is 28 cm⁻¹, with 64% of its kinetic energy on Bi and 32% on S (22% on S2). Under 40 cm⁻¹ the fit can be off by tens of cm⁻¹, and can hide a weak instability. A mode can be low because its atoms are heavy, so these shares needn't show which atom is held most loosely.", "At 600 K its phonons are strongly damped. Heat then also shifts their frequencies, which is left out, and can change the value by a third or more.", "A separate calculation of its harmonic spectrum, by frozen waves, found no imaginary mode at its own wavevectors."]}, "run_times": {"this_property": ["Drawing of randomly displaced supercells: 1 s on 4 vCPUs (Intel Xeon).", "r²SCAN single point, 90 runs: from 7 s (45 atoms, 6 k-points) to 21 s (45 atoms, 18 k-points) on 16 vCPUs (AMD EPYC), summing to 17 min.", "r²SCAN single point, 72 runs: from 14 s (27 atoms, 2×2×2 k-mesh) to 31 s (36 atoms, 2×2×2 k-mesh) on 4 vCPUs (AMD EPYC), summing to 27 min.", "r²SCAN DFPT permittivity and Born charges with their ground state (9 atoms, 81 k-points, further k-points of its own for the field's response): 38 s on 16 vCPUs (AMD EPYC).", "phono3py and FourPhonon, phonon Boltzmann transport with three-phonon scattering and randomly sampled four-phonon processes, after a fit of force constants to given forces (9 atoms, 1,050 three-phonon q-points): 5.2 min on 16 vCPUs (AMD EPYC).", "Together these used 7.9 vCPU-hours."]}}